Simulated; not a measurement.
{"formula": "RbKCu2F8", "space_group": "I-4", "property": "refractive index and optical absorption", "method": {"name": "r²SCAN by independent particles, moved to HSE06's gap, without excitons, local fields, phonons or spin–orbit coupling", "program": "dft"}, "notes": ["The onsets share the error of HSE06's gap. In our one test on a compound with trivalent Cu, Ag or Au, the mixed-valent AgO, HSE06's gap was a few tenths of an eV narrower than the measured one, though it often overstates other metals' gaps between d levels.", "Coordinates of k are in the reciprocal axes of the conventional cell.", "The remaining notes are on the crystal's structure and ground state.", "In our tests on oxides and fluorides of Cu or Ag that is beyond divalent, the gap in r²SCAN was typically 45 to 65% narrower than HSE06's, which may itself be too wide."], "caution": "Some of these results are doubtful; see the notes after them.", "values": {"refractive_index_at_long_wavelengths": 1.6, "electronic_permittivity": 2.56, "refractive_index_at_589_nm": 1.63, "refractive_index_at_589_nm_by_polarisation": {"across c": 1.74, "along c": 1.4}, "birefringence_at_long_wavelengths": 0.295, "birefringence_at_589_nm": 0.335, "abbe_number": 23, "onset_of_direct_absorption_at_1_per_μm_eV": 3.96, "onset_above_band_gap_eV": 0.05, "onset_of_direct_absorption_at_10_per_μm_eV": 4.68, "direct_absorption_at_589_nm_per_μm": 0, "efficiency_of_an_ideal_solar_cell_0.5_μm_thick_by_direct_absorption_percent": 0.0}, "structure": {"cell": {"a": 5.909, "c": 10.211}, "sites": [["Rb", "2a", 0, 0, 0], ["K", "2c", 0, 0.5, 0.25], ["Cu", "2b", 0, 0, 0.5], ["Cu", "2d", 0, 0.5, 0.75], ["F", "8g", 0.0336, 0.2941, 0.4921], ["F", "8g", 0.0967, 0.7808, 0.7553]], "relaxed_in": "r²SCAN", "starting_structure": "a calculated one from the Alexandria database"}, "ground_state": {"method": "r²SCAN", "program": "dft", "energy_above_hull_meV_per_atom": 64, "magnetic_order": "none"}, "notes_on_the_results": {"notes": ["The shift to HSE06's gap, of 2.09 eV, is probably set by d or f levels. It would then be false for the other transitions, and this spectrum far from the real one.", "Every transition is moved up by 2.09 eV, which makes the least direct gap 3.91 eV, as in HSE06. That is also its band gap.", "The transition across r²SCAN's least direct gap, at a point near k = (0, 0, 0.78), is weak: its Kane energy 2|p|²/m is 0.01 eV, as a mean over polarisations (0.02 across c and 0.00 along c). Several states lie at each end, and the Kane energy is summed over those at one end. The first transition at that point whose mean Kane energy is 1 eV or more lies 2.35 eV higher.", "Some polarisation reaches 1 per μm at 3.94 eV, and at 4.10 eV all of them do, a spread of 0.16 eV. By axis, it is first reached at 3.94 eV across c and 4.10 eV along c.", "Up to 11 eV, the mean ε₂, smoothed by 0.1 eV, has peaks of 2.9 at 5.3 eV and 6.2 at 6.9 eV.", "The shift exceeds the gap that it corrects, so the strength of the absorption near the edge is uncertain.", "If this gap lies between the filled and the empty d levels of Cu, HSE06 may overstate it, since in pyrite it sets such levels over 1 eV farther apart than GW does (Zhang and Jiang, 2021, Front. Chem. 9, 747972). The onsets would then be too high, and the index too low.", "In hindsight, the test on AgO probably shows no error of HSE06's."], "on_the_method": {"known_error": "In our test on pyrite, in which so large a shift was set by d levels, this method put the edge of absorption over 1 eV too high."}}, "run_times": {"this_property": ["HSE06 single point with band energies (12 atoms, 4×4×4 k-mesh, bands at 2 k-points): 30 s on 16 vCPUs (Intel Xeon).", "r²SCAN single point with independent-particle optics (12 atoms, 5×5×5 k-mesh, 94 bands, k·p interpolation between the k-points): 56 s on 4 vCPUs (Intel Xeon).", "r²SCAN single point with independent-particle optics (12 atoms, 5×5×5 k-mesh, 1 k-point for the optics, 18 empty bands): 24 s on 4 vCPUs (Intel Xeon).", "Together these used 13 vCPU-minutes."]}}